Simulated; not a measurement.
{"formula": "K4GeSe4", "space_group": "P-43n", "property": "point defect", "of": {"defect": "interstitial H"}, "method": {"name": "HSE06 supercell at one k-point, with the atoms held where r²SCAN+rVV10 left them after a search in PBEsol, and corrected for its size", "program": "VASP 6.6.1, with our DFT code for the band gap and the permittivities, and pydefect 0.10.1 for the correction"}, "notes": ["Charges from +1 to −1 were calculated, in a supercell of 72 atoms whose images lie 13.2 Å apart. There, at one mean-value k-point, away from Γ, VASP relaxed twelve defect structures with PBEsol, and then, with r²SCAN+rVV10, the best at each charge that the defect held. A relaxation stops, often at its first step in the second functional, once it is predicted to gain under 4 meV more in the first or 8 meV in the second, and that gain is counted. One that runs out of steps may have up to 50 meV left. The size correction (after Kumagai and Oba) uses a static permittivity of 6.6.", "Only its likeliest places were calculated, so a lower one may have been missed. Only the nearest neighbours are listed, so longer bonds may be left out.", "The remaining notes are on the crystal's structure and ground state.", "The gap in r²SCAN+rVV10 is typically 20 to 30% too narrow, by our tests."], "caution": "Some of these results are doubtful; see the notes after them.", "values": {"host_band_gap_eV": 3.23, "stable_charges": [1, 0, -1], "transition_levels": [{"charges": "+1/0", "above_valence_band_eV": 2.27, "below_conduction_band_eV": 0.97}, {"charges": "0/-1", "above_valence_band_eV": 2.39, "below_conduction_band_eV": 0.85}]}, "structure": {"cell": {"a": 13.19}, "sites": [["K", "8e", 0.1498, 0.1498, 0.1498], ["K", "24i", 0.089, 0.3507, 0.8677], ["Ge", "2a", 0, 0, 0], ["Ge", "6c", 0.25, 0.5, 0], ["Se", "8e", 0.3969, 0.3969, 0.3969], ["Se", "24i", 0.0984, 0.3472, 0.614]], "relaxed_in": "r²SCAN+rVV10", "starting_structure": "a calculated one from the Materials Project"}, "ground_state": {"method": "r²SCAN+rVV10", "program": "our DFT code", "energy_above_hull_meV_per_atom": 0, "magnetic_order": "none"}, "notes_on_the_results": {"notes": ["VASP then ran HSE06 on four of the defect's structures and on the perfect cell, with the atoms held. Those are the states that were stable in r²SCAN or might become so, and the hybrid hasn't tested any other charge. The valence-band top is the perfect cell's highest level, moved by r²SCAN's step from its k-point to the true top, and the gap of 3.2 eV is HSE06's by our DFT code.", "As the Fermi level rises through the gap, the defect's charge goes from +1 to 0, then −1. (+1/0) lies 2.27 eV above the valence-band top and 0.97 eV below the conduction-band bottom. (0/−1) lies 2.39 eV above the valence-band top and 0.85 eV below the conduction-band bottom.", "Counting from the valence-band top, the study from r²SCAN+rVV10's energies, in the same gap, has (+1/0) at 2.06 eV; (0/−1) at 2.34 eV.", "At a charge of +1, it has 1 Se at 1.52 Å. At a charge of 0, with one unpaired electron and 79% of the atoms' spin on one Ge and three Se, it has 1 Se at 1.49 Å. At a charge of −1, it has 1 Se at 1.45 Å, and one Se atom has moved 0.9 Å off its site.", "In r²SCAN+rVV10 the lowest state at a charge of −1 came from the proton's own structure, and lies 0.36 eV below the best from the other starting structures. From +1 to that state the H stays bonded to Se, and one Ge–Se bond lengthens from 2.50 to 3.36 Å.", "The charge 0 is stable by only 0.06 eV, which is within this method's error, so it may not be stable at all. HSE06 often makes so wide a gap too narrow, by a few tenths of an eV or, in the widest, by over 2 eV, so levels may lie further from one edge or both than is given, and one just inside the true gap may be missed."], "on_the_method": {"known_error": "This sort of defect wasn't checked systematically, but donors' levels deeper than 0.1 eV were 0.3 eV from measured ones on average, and anion vacancies' 0.5 eV."}}, "run_times": {"this_property": ["Our DFT code, r²SCAN single point (72 atoms, 4 k-points): 59 s on 4 vCPUs (Intel Xeon).", "Our DFT code, r²SCAN single point (72 atoms, 3×3×3 k-mesh): 55 s on 16 vCPUs (Intel Xeon).", "Our DFT code, r²SCAN single point with band energies, 4 runs (72 atoms): from 40 s (4 k-points, bands at 7 k-points) to 63 s (4 k-points, bands at 6 k-points) on 16 vCPUs (Intel Xeon), summing to 3.5 min.", "Our DFT code, HSE06 single point with band energies (72 atoms, 4 k-points, bands at 1 k-point): 46 min on 32 vCPUs (Intel Xeon).", "Our DFT code, r²SCAN DFPT Γ-point phonons, permittivity and Born charges with their ground state (72 atoms, 2×2×2 k-mesh, 4×4×4 k-mesh for the field's response in a reduced basis): 2.3 h on 32 vCPUs (Intel Xeon).", "pydefect, finite-size charge corrections, 16 runs: 2 to 5 s each on 4 vCPUs, summing to 50 s.", "Its runs, timed or not, include those on the perfect crystal, and the semilocal search for the defect's structures."]}}